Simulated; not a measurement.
{"formula": "K2Fe2O(BO3)2", "space_group": "P321", "property": "a calculation that gave no result", "of": {"calculation": "magnetocrystalline anisotropy", "settings": {"functional": "r2SCAN", "self-consistent": false}}, "method": {"name": "magnetocrystalline anisotropy, for the crystal as relaxed in r²SCAN+U (U = 2.5 eV on Fe)", "program": "dft"}, "notes": ["The remaining notes are on the crystal's structure and ground state.", "In our tests on oxides, the gap in r²SCAN with a U missed measured ones by 0.5 eV on average, and was about as often too wide as too narrow.", "r²SCAN+U can choose the wrong magnetic order, or give one to a crystal that really has none."], "structure": {"cell": {"a": 8.771, "c": 8.58}, "sites": [["K", "3e", 0.3491, 0, 0], ["K", "3f", 0.3226, 0, 0.5], ["Fe", "2c", 0, 0, 0.2112], ["Fe", "2d", "1/3", "2/3", 0.3071], ["Fe", "2d", "1/3", "2/3", 0.731], ["B", "6g", 0.001, 0.6658, 0.7583], ["O", "1a", 0, 0, 0], ["O", "2d", "1/3", "2/3", 0.519], ["O", "6g", 0.0703, 0.8394, 0.2804], ["O", "6g", 0.1009, 0.5863, 0.2411], ["O", "6g", 0.1763, 0.7417, 0.7973]], "relaxed_in": "r²SCAN+U (U = 2.5 eV on Fe)", "starting_structure": "a measured one from the Crystallography Open Database"}, "ground_state": {"method": "r²SCAN+U", "program": "dft", "energy_above_hull_meV_per_atom": 18, "magnetic_order": "ferrimagnetic"}, "notes_on_the_results": {"notes": ["The anisotropy is not settled, since the spins' response to spin–orbit coupling comes out unstable. An unstable response may be the method's fault, or the calculated collinear order may be no minimum.", "The remaining notes are on the crystal's structure and ground state.", "Its opposed Fe moments are equal, as in an antiferromagnet, and it counts as ferrimagnetic only because no symmetry relates their sites."]}, "run_times": {"this_calculation": ["r²SCAN single point with force-theorem magnetic anisotropy, stopped by an error, 3 runs (39 atoms, 18 k-points, spin-polarised): 1.7 to 3.0 min each on 16 vCPUs (AMD EPYC), summing to 6.8 min."]}}